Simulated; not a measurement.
{"formula": "Ca4PtZn3", "space_group": "Pmm2", "property": "Bader charges", "method": {"name": "r²SCAN, with Bader's analysis of the density", "program": "our DFT code", "known_error": "In our tests on over 100 crystals, our DFT code's and VASP's mean charges of an element differed by 0.01 e in the median, and by about 0.3 e at most, in perchlorates, where our DFT code's match a calculation with all the electrons."}, "notes": ["Sites are numbered by element in the order of the structure's list, and are given only where an element's atoms differ by 0.05 e or more.", "A Bader charge is not an oxidation state: in a salt it's usually smaller, and in an alloy it also counts how the atoms share the space.", "Our own script averages the atoms' charges, and gives any maximum of the density on a bond between two like atoms of a non-metal or metalloid to those atoms.", "Electrons between the atoms, as in an electride, count as an atom's unless the density has a maximum there.", "The values leave out spin–orbit coupling."], "structure": {"cell": {"a": 4.176, "b": 4.364, "c": 11.059}, "sites": [["Ca", "1a", 0, 0, 0], ["Ca", "1b", 0, 0.5, 0.3036], ["Ca", "1c", 0.5, 0, 0.5252], ["Ca", "1d", 0.5, 0.5, 0.7981], ["Pt", "1a", 0, 0, 0.7198], ["Zn", "1b", 0, 0.5, 0.5983], ["Zn", "1c", 0.5, 0, 0.2188], ["Zn", "1d", 0.5, 0.5, 0.0938]], "relaxed_in": "r²SCAN", "starting_structure": "a calculated one from the Alexandria database"}, "values": {"mean_charges_e": {"Ca": 1.32, "Pt": -1.94, "Zn": -1.12}, "charges_of_unlike_sites_e": {"Zn1": -0.81, "Zn2": -1.28, "Zn3": -1.26}, "mean_basin_volumes_Å3": {"Ca": 16.2, "Pt": 37.8, "Zn": 33.0}}, "ground_state": {"method": "r²SCAN", "program": "our DFT code", "energy_above_hull_meV_per_atom": 25, "magnetic_order": "none"}, "run_times": {"this_property": ["Our DFT code, r²SCAN single point with Bader charges (8 atoms, 432 k-points): 49 s on 4 vCPUs (AMD EPYC)."]}}